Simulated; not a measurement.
{"subject": "4H-SiC with Te on 2.78% of the C sites (1.3×10²¹ cm⁻³)", "series": ["Dopants on 2.78% of the C sites of 4H-SiC (1.3×10²¹ cm⁻³)", "Te on C in 4H-SiC"], "host": {"name": "4H-SiC", "space_group": "P6_3mc", "conventional_vectors_ang": {"a": [1.539, -2.665, 0.0], "b": [-3.078, 0.0, 0.0], "c": [0.0, 0.0, -10.077]}, "about": "Its lattice was relaxed beforehand in our DFT code, with r²SCAN.", "conduction_edge_at": "M", "valence_edge_at": "Γ"}, "cell": {"about": "One neutral dopant in a periodic cell with the undoped lattice, so the dopants form an ordered array, all of them substitutional, with no pairs, clusters or compensating defects. It doesn't show whether so much can be dissolved, or how much of it would be active in a real sample. In particular, one neutral dopant can't form a negative DX centre by taking another's electron.", "formula": "Si36C35Te", "nearest_dopants_apart_ang": 9.2, "vectors_ang": [[9.233, 0.0, 0.0], [-4.617, 7.996, 0.0], [0.0, 0.0, 10.077]]}, "structure": {"method": "r²SCAN in VASP 6.6.1 (our patched build), on a k-mesh of 3×3×3, through Γ, with our own optimiser. PBEsol first relaxed 12 starts with no symmetry in a cell of 72 atoms: the dopant on each of the 2 distinct sites, and on the best one or two, with its neighbours moved out or in, with a bond broken in either of two ways, and shaken. r²SCAN then relaxed the lowest few there, each with the symmetry that it nearly had, and the best once more with no symmetry and a bond stretched. A form with less symmetry is taken only if it's lower by about 0.03 eV. In r²SCAN, a dopant whose valence differs from the replaced atom's began with a moment, and unless one is given lost it, or was lower without it. A hybrid's own relaxation, which wasn't run, might trap a carrier that this leaves free.", "known_error": "The search can miss a lower form for a dopant with two or more spare electrons. ", "site": "C 2b, beside 4 Si (hexagonal)", "point_group": "m", "keeps_the_site's_symmetry": false, "dopant's_move_ang": 0.15, "bonds_ang": ["Si 2.333", "Si 2.333", "Si 2.347", "Si 2.462"], "the_replaced_atom's_bonds_ang": ["Si 1.883", "Si 1.883", "Si 1.883", "Si 1.895"], "atoms_near_the_dopant_ang": ["Te 0.000 0.000 0.000", "Si -1.989 0.989 0.711", "Si -0.138 -2.217 0.711", "Si -0.120 -0.069 -2.343", "Si 2.007 1.158 0.831", "C 3.008 -0.112 -0.094", "C 1.407 2.661 -0.094", "C 1.422 0.821 2.565", "C -1.677 2.634 -0.054", "C 1.443 -2.769 -0.054", "C 1.456 0.841 -2.667", "C -1.692 0.843 2.527", "C -0.116 -1.887 2.527", "C -1.695 0.839 -2.645", "C -0.121 -1.887 -2.645", "C -3.266 -0.065 -0.046", "C -1.690 -2.796 -0.046", "Si -0.110 3.492 0.575", "Si 2.969 -1.841 0.575", "Si 1.432 -0.961 3.098", "Si -0.116 1.721 3.098", "Si 2.968 -0.071 -1.963", "Si 1.423 2.605 -1.963", "Si -1.674 -0.966 3.095", "Si -1.660 2.604 -1.959", "Si 1.425 -2.740 -1.959", "Si -3.205 -1.850 0.580", "Si -3.209 -0.064 -1.941", "Si -1.660 -2.747 -1.941"], "other_forms": [{"energy_over_it_eV": 0.21, "site": "C 2a, beside 4 Si (quasi-cubic)", "point_group": "m", "keeps_the_site's_symmetry": false, "dopant's_move_ang": 0.14, "bonds_ang": ["Si 2.338", "Si 2.338", "Si 2.353", "Si 2.476"]}, {"energy_over_it_eV": 0.24, "site": "C 2b, beside 4 Si (hexagonal)", "point_group": "3m", "keeps_the_site's_symmetry": true, "dopant's_move_ang": 0.06, "bonds_ang": ["Si 2.350", "Si 2.369", "Si 2.369", "Si 2.369"], "moment_bohr_magnetons": 0.51}, {"energy_over_it_eV": 0.25, "site": "C 2b, beside 4 Si (hexagonal)", "point_group": "3m", "keeps_the_site's_symmetry": true, "dopant's_move_ang": 0.06, "bonds_ang": ["Si 2.349", "Si 2.370", "Si 2.370", "Si 2.370"]}], "notes": ["Another site or form lies close, and the other methods might prefer it."]}, "lattice_strain": {"method": "r²SCAN in VASP 6.6.1 (our patched build): the doped cell's stress, less the undoped cell's and corrected for the plane waves' cutoff and the forces left on its atoms, over the host's stiffness. This is the strain that would free the cell, to first order, averaged over the dopant's orientations. It includes the free carriers' own effect. The bands below are at the undoped lattice, and the gap's further change is the undoped host's under this strain, in r²SCAN.", "known_error": "Against measured lattices, for 17 dopants in Si, Ge, diamond, GaAs, GaSb and two oxides, the median error in the strain over the dopants' density was 0.25 Å³, or 9%, with every sign right, which passed our check. In those oxides, Nb's in SrTiO₃ was 1% too large, and Sn's in In₂O₃ 37% too small. It has no layered host.", "mean_linear_strain_percent": 0.981, "by_axis_percent": {"across c": 0.971, "along c": 1.001}, "linear_strain_over_the_dopants'_density_ang3": 7.3, "gap's_further_change_eV": -0.016}, "bands": {"method": "Each method is a self-consistent run in VASP 6.6.1 (our patched build) on the structure above, with a Gaussian smearing of 0.08 eV and no spin–orbit coupling. Our own script unfolds its orbitals by projecting them on the host's Bloch states. A doped cell's band edge is where most of the weight of the host's edge state has gone, so the dopant's own states may lie in the gap beyond it. Where the dopant splits degenerate states, an edge or valley is the mean of those that fold onto one k-point of the cell. Changes are from the same cell with no dopant, and an edge's own shift is against the mean potential at the cores of the host's atoms beyond the dopant's neighbours. A share on an atom is that of the weight within all the atoms' spheres. Carriers count as free where over half of their orbital (or 35%, if that gives a whole number of them) lies on the host's few states nearest the edge, or nearly all on its nearest dozen, and the edge itself holds some. Two filled orbitals that share one such state evenly count as one. The plane waves reach 430 eV, with the PAW files C_GW, Si_GW and Te_GW. Levels are from the doped cell's valence edge, and their ranges are over the k-points that were run. The dopant's own are the states with over a quarter of their weight on it, within the energies that were looked at. For these levels, an edge that isn't well defined is taken as the undoped cell's, aligned by the potential at the cores, or, in a cell with no free carriers or partly filled band, as its lowest empty level, if that is higher.", "known_error": "Which of a dopant's carriers are bound, and its own levels, weren't checked against measurements, and one dopant in a cell can't be a mixture of charge states. Mo on 6.25% of In₂O₃'s In sites has no free electrons here in HSE06, though measured Mo-doped films have 2 to 5×10²⁰ cm⁻³. In our tests on F in ZnO and Al in Si, a cutoff of 620 eV with finer grids moved the meta-GGAs' change of gap, Fermi level and mass by at most 1%. For Al in 54 atoms of Si, a finer k-mesh moved HSE06's by 3%, 1% and under 1%. The array's shape matters. For 147 dopants in two shapes of cell, scaled to one concentration, r²SCAN's change of gap differed by a median of 0.012 eV (28% of it), and for one in ten by over 0.04 eV, or more than its own size.", "HSE06, a screened hybrid": {"k_mesh": "2×2×2, shifted off Γ", "spin": "It was run without spin.", "outcome": "It gives no free carriers.", "undoped_gap_eV": 3.137, "conduction_edge": {"note": "It isn't well defined, since the dopant spreads its weight over levels that lie well apart.", "split_between": [{"shift_eV": -0.991, "weight_percent": 27}, {"shift_eV": -0.091, "weight_percent": 50}, {"shift_eV": 0.375, "weight_percent": 13}]}, "valence_edge": {"note": "It isn't well defined, since the dopant spreads its weight over levels that lie well apart.", "split_between": [{"shift_eV": -0.401, "weight_percent": 14}, {"shift_eV": -0.315, "weight_percent": 27}, {"shift_eV": 0.214, "weight_percent": 33}, {"shift_eV": 0.532, "weight_percent": 20}]}, "gap_between_the_cell's_filled_and_empty_bands_at_the_k_points_run_eV": 0.713, "impurity_bands_in_the_gap": [{"range_at_its_few_k_points_eV": [-0.14, 0.53], "on_the_dopant_percent": 27, "on_its_neighbours_percent": 8, "can_hold_electrons": 2}, {"range_at_its_few_k_points_eV": [1.9, 2.33], "on_the_dopant_percent": 6, "on_its_neighbours_percent": 24, "can_hold_electrons": 2}], "energies_looked_at_eV": [-0.8, 6.2], "notes": ["Its k-mesh is too coarse to give a wide band's mean level or filling, and may part one such band into several entries."]}, "r²SCAN, a meta-GGA": {"k_mesh": "6×6×6, shifted off Γ", "spin": "It was run without spin.", "outcome": "It gives no free carriers.", "undoped_gap_eV": 2.605, "conduction_edge": {"note": "It isn't well defined, since the dopant spreads its weight over levels that lie well apart.", "split_between": [{"shift_eV": -0.732, "weight_percent": 33}, {"shift_eV": -0.079, "weight_percent": 47}, {"shift_eV": 0.414, "weight_percent": 10}]}, "valence_edge": {"note": "It isn't well defined, since the dopant spreads its weight over levels that lie well apart.", "split_between": [{"shift_eV": -0.388, "weight_percent": 14}, {"shift_eV": -0.305, "weight_percent": 26}, {"shift_eV": 0.196, "weight_percent": 34}, {"shift_eV": 0.499, "weight_percent": 20}]}, "gap_between_the_cell's_filled_and_empty_bands_at_the_k_points_run_eV": 0.332, "impurity_bands_in_the_gap": [{"mean_eV": 0.11, "range_eV": [-0.25, 0.5], "filled_percent": 100, "on_the_dopant_percent": 26, "on_its_neighbours_percent": 8, "can_hold_electrons": 2}, {"mean_eV": 1.94, "range_eV": [1.67, 2.19], "filled_percent": 100, "on_the_dopant_percent": 6, "on_its_neighbours_percent": 23, "can_hold_electrons": 2}], "energies_looked_at_eV": [-0.8, 5.5]}, "TASK, a meta-GGA made for band gaps": {"k_mesh": "6×6×6, shifted off Γ", "spin": "It was run without spin.", "outcome": "It gives no free carriers.", "undoped_gap_eV": 2.955, "conduction_edge": {"note": "It isn't well defined, since the dopant spreads its weight over levels that lie well apart.", "split_between": [{"shift_eV": -0.902, "weight_percent": 31}, {"shift_eV": -0.055, "weight_percent": 50}, {"shift_eV": 0.412, "weight_percent": 9}]}, "valence_edge": {"note": "It isn't well defined, since the dopant spreads its weight over levels that lie well apart.", "split_between": [{"shift_eV": -0.402, "weight_percent": 14}, {"shift_eV": -0.315, "weight_percent": 27}, {"shift_eV": 0.21, "weight_percent": 34}, {"shift_eV": 0.529, "weight_percent": 20}]}, "gap_between_the_cell's_filled_and_empty_bands_at_the_k_points_run_eV": 0.547, "conduction_band_at_the_level_that_one_electron_for_each_dopant_would_reach": {"slope_over_the_undoped_band's": 0.82, "at_each_pair_of_k_points": [0.54, 0.89, 0.89], "with_only_the_seven_nearest_put_down_to_the_array": 0.77, "with_the_array's_own_slowing": 0.63, "weight_kept_percent": 60, "on_the_dopant_percent": 4.9, "mostly_in_its_shell": "p", "on_the_replaced_atom_when_undoped_percent": 0.7}, "impurity_bands_in_the_gap": [{"mean_eV": 0.13, "range_eV": [-0.25, 0.53], "filled_percent": 100, "on_the_dopant_percent": 26, "on_its_neighbours_percent": 7, "can_hold_electrons": 2}, {"mean_eV": 2.1, "range_eV": [1.82, 2.35], "filled_percent": 100, "on_the_dopant_percent": 6, "on_its_neighbours_percent": 23, "can_hold_electrons": 2}], "energies_looked_at_eV": [-0.8, 6.1]}, "LAK, a meta-GGA made for gaps and bonding": {"k_mesh": "6×6×6, shifted off Γ", "spin": "It was run without spin.", "outcome": "It gives no free carriers.", "undoped_gap_eV": 3.008, "conduction_edge": {"note": "It isn't well defined, since the dopant spreads its weight over levels that lie well apart.", "split_between": [{"shift_eV": -0.943, "weight_percent": 28}, {"shift_eV": -0.11, "weight_percent": 51}, {"shift_eV": 0.317, "weight_percent": 10}, {"shift_eV": 0.816, "weight_percent": 7}]}, "valence_edge": {"note": "It isn't well defined, since the dopant spreads its weight over levels that lie well apart.", "split_between": [{"shift_eV": -0.389, "weight_percent": 15}, {"shift_eV": -0.304, "weight_percent": 28}, {"shift_eV": 0.222, "weight_percent": 33}, {"shift_eV": 0.562, "weight_percent": 19}]}, "gap_between_the_cell's_filled_and_empty_bands_at_the_k_points_run_eV": 0.561, "impurity_bands_in_the_gap": [{"mean_eV": 0.17, "range_eV": [-0.21, 0.56], "filled_percent": 100, "on_the_dopant_percent": 27, "on_its_neighbours_percent": 8, "can_hold_electrons": 2}, {"mean_eV": 2.1, "range_eV": [1.82, 2.33], "filled_percent": 100, "on_the_dopant_percent": 6, "on_its_neighbours_percent": 23, "can_hold_electrons": 2}], "energies_looked_at_eV": [-0.8, 5.9]}, "agreement": "The methods agree on the number of free carriers."}, "run_times": ["PBEsol relaxation of a doped cell in VASP, 12 runs (72 atoms): 146 to 602 s each on 8 vCPUs (AMD EPYC, Intel Xeon).", "r²SCAN relaxation of a doped cell in VASP, 5 runs (72 atoms): 354 to 2,139 s each on 32 vCPUs (AMD EPYC).", "r²SCAN bands of the doped cell in VASP (72 atoms): 1,466 s on 32 vCPUs (AMD EPYC).", "r²SCAN stress of the doped cell in VASP (72 atoms): 1,530 s on 32 vCPUs (Intel Xeon).", "r²SCAN stress of the undoped cell in VASP (72 atoms): 927 s on 32 vCPUs (AMD EPYC).", "r²SCAN bands of the undoped cell in VASP (72 atoms): 363 s on 32 vCPUs (AMD EPYC).", "r²SCAN bands of the undoped cell with carriers in a uniform background in VASP (72 atoms): 500 s on 32 vCPUs (AMD EPYC).", "TASK bands of the doped cell in VASP (72 atoms): 1,572 s on 32 vCPUs (AMD EPYC).", "TASK bands of the undoped cell in VASP (72 atoms): 345 s on 32 vCPUs (Intel Xeon).", "TASK bands of the undoped cell with carriers in a uniform background in VASP (72 atoms): 587 s on 32 vCPUs (AMD EPYC).", "LAK bands of the doped cell in VASP (72 atoms): 1,440 s on 32 vCPUs (AMD EPYC).", "LAK bands of the undoped cell in VASP (72 atoms): 442 s on 32 vCPUs (AMD EPYC).", "LAK bands of the undoped cell with carriers in a uniform background in VASP (72 atoms): 535 s on 32 vCPUs (AMD EPYC).", "HSE06 bands of the doped cell in VASP (72 atoms): 2,083 s on 32 vCPUs (AMD EPYC).", "HSE06 bands of the undoped cell in VASP (72 atoms): 2,365 s on 32 vCPUs (AMD EPYC).", "HSE06 bands of the undoped cell with carriers in a uniform background in VASP (72 atoms): 2,431 s on 32 vCPUs (AMD EPYC)."]}